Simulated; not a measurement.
{"formula": "Ba4CuInS6", "space_group": "P2_1/c", "property": "spin–orbit splittings at the band edges", "method": {"name": "r²SCAN with spin–orbit coupling", "program": "dft", "known_error": "In our tests on 11 semiconductors with no atom heavier than tellurium, r²SCAN's split-off energies were typically 5% under the measured ones (in Carrier and Wei, arXiv:cond-mat/0403409), while its gaps are usually too narrow, and its spin splittings have had only one test against measurement (Sakano et al., arXiv:1205.3005)."}, "notes": ["The bands, and so the gap, were made self-consistent with spin–orbit coupling, with no atom moved.", "The crystal has an inversion, which with time reversal keeps every level twofold, so no band's spins are split.", "The remaining notes are on the crystal's structure and ground state.", "r²SCAN+rVV10 puts Cu's and Ag's filled d levels too high, so such a compound's gap is typically 0.6 to 1.1 eV too narrow, and can close."], "values": {"r²SCAN_gap_without_the_coupling_eV": 1.7, "r²SCAN_gap_with_the_coupling_eV": 1.69, "valence_top_at": "Γ", "conduction_bottom_at": "Γ", "valence_spin_splitting_meV": 0, "valence_spin_splitting_coefficient_α_eV_Å": 0, "conduction_spin_splitting_meV": 0, "conduction_spin_splitting_coefficient_α_eV_Å": 0}, "structure": {"cell": {"a": 8.782, "b": 8.787, "c": 17.661, "beta": 105.22}, "sites": [["Ba", "4e", 0.0921, 0.2486, 0.4562], ["Ba", "4e", 0.2146, 0.0835, 0.711], ["Ba", "4e", 0.2597, 0.5663, 0.7834], ["Ba", "4e", 0.3914, 0.74, 0.0402], ["Cu", "4e", 0.1102, 0.6593, 0.3596], ["In", "4e", 0.4481, 0.1228, 0.1324], ["S", "4e", 0.005, 0.1864, 0.2725], ["S", "4e", 0.0921, 0.6246, 0.9287], ["S", "4e", 0.1889, -0.0012, 0.0986], ["S", "4e", 0.3227, 0.4975, 0.3999], ["S", "4e", 0.4099, 0.1236, 0.5708], ["S", "4e", 0.4812, 0.6872, 0.2263]], "relaxed_in": "r²SCAN+rVV10", "starting_structure": "a guess, made by putting other elements into another crystal's structure, and relaxing or resizing it with learned potentials"}, "ground_state": {"method": "r²SCAN+rVV10", "program": "dft", "energy_above_hull_meV_per_atom": 0, "magnetic_order": "none"}, "notes_on_the_results": {"notes": ["Without the coupling, neither edge is a threefold level that lies clear of the other bands, so no split-off energy is given."]}, "run_times": {"this_property": ["r²SCAN single point, 2 runs (48 atoms): 12 s (12 k-points) and 21 s (36 k-points) on 16 vCPUs (AMD EPYC).", "r²SCAN single point with band energies, 2 runs (48 atoms, 12 k-points): 20 s (bands at 6 k-points) and 45 s (bands at 36 k-points) on 16 vCPUs (AMD EPYC).", "r²SCAN+SOC single point with band energies (48 atoms, 12 k-points, with a search for the band edges over many further k-points): 2.1 min on 16 vCPUs (AMD EPYC).", "Together these used 59 vCPU-minutes."]}}